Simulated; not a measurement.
{"formula": "Na5WO6", "space_group": "C2/m", "property": "band gap", "method": {"name": "HSE06, without phonons or spin–orbit coupling", "program": "dft", "known_error": "We have no test on such magnets, and in our tests on 44 magnetic insulators of 3d metals HSE06 missed the measured gap by 0.7 eV on average."}, "notes": ["HSE06 with spin–orbit coupling isn't set up here for magnets.", "Spin–orbit coupling, which is left out, may change this gap.", "The remaining notes are on the crystal's structure and ground state.", "Without a U, r²SCAN can turn an insulating oxide or halide with moments into a metal.", "r²SCAN can give a metal moments that are too large, or that the real one lacks, and can choose the wrong order."], "caution": "The crystal's structure or ground state is in some doubt; see the notes after the results.", "values": {"band_gap_eV": 0.36, "gap_type": "direct", "valence_top_at": "Γ", "conduction_bottom_at": "Γ", "least_direct_gap_eV": 0.36, "band_gap_with_spin_orbit_eV": null, "sizes_of_the_largest_moments_within_atomic_spheres_μB": {"O": 0.27}}, "structure": {"cell": {"a": 5.686, "b": 9.782, "c": 5.604, "beta": 111}, "sites": [["Na", "2a", 0, 0, 0], ["Na", "4g", 0, 0.3224, 0], ["Na", "4h", 0, 0.1689, 0.5], ["W", "2d", 0, 0.5, 0.5], ["O", "4i", 0.2929, 0, 0.7085], ["O", "8j", 0.211, 0.3605, 0.7164]], "relaxed_in": "r²SCAN", "starting_structure": "a calculated one from the Alexandria database"}, "ground_state": {"method": "r²SCAN", "program": "dft", "energy_above_hull_meV_per_atom": 66, "band_gap_eV": 0.0, "band_gap_with_spin_orbit_eV": 0.0, "magnetic_order": "ferromagnetic", "kind_of_order_is_decided_in_this_method": false}, "notes_on_the_results": {"notes": ["Both edges belong to the minority spin.", "The remaining notes are on the crystal's structure and ground state.", "The magnetic order is undecided, since the lowest states are too close to rank with confidence.", "The ground state's Fermi level lies about 0.2 eV below a gap of about 3.7 eV, with 1 hole between them for every 12 atoms."]}, "run_times": {"this_property": ["HSE06 single point with band energies, 2 runs (12 atoms, 5×5×5 k-mesh, spin-polarised): 75 s (bands at 5 k-points) and 84 s (bands at 9 k-points) on 16 vCPUs (Intel Xeon).", "PBEsol+U single point (12 atoms, 3×3×3 k-mesh, spin-polarised): 5 s on 4 vCPUs (Intel Xeon).", "HSE06 single point (12 atoms, 5×5×5 k-mesh, spin-polarised): 57 s on 16 vCPUs (Intel Xeon).", "Together these used 58 vCPU-minutes."]}}